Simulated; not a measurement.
{"formula": "NbSnBi", "space_group": "Fddd", "property": "plasma frequency and Fermi velocity", "method": {"name": "r²SCAN", "program": "The DFT code and BoltzTraP2 26.3.1", "known_error": "In our tests on 28 metals, its plasma frequencies missed the measured ones by 13% in the median and were mostly too high, most of all in the magnets Fe and FeSn, at 1.7 and 2.6 times the measured."}, "notes": ["BoltzTraP2 interpolated the bands from 903 irreducible k-points. The sums over the Fermi surface are at 300 K, without spin–orbit coupling. The plasma frequency is Drude's, unscreened. All electrons are taken to have one mean free path λ, which isn't calculated. Correlations that make electrons heavier are left out."], "structure": {"origin_choice": 2, "cell": {"a": 5.71, "b": 10.049, "c": 19.612}, "sites": [["Nb", "16g", 0.125, 0.125, 0.2519], ["Sn", "16f", 0.125, 0.2922, 0.125], ["Bi", "16g", 0.125, 0.125, 0.5482]], "relaxed_in": "r²SCAN", "starting_structure": "a calculated one from the Alexandria database"}, "values": {"plasma_frequency_eV": 2.63, "rms_fermi_velocity_1e5_m_per_s": 3.92, "resistivity_times_mean_free_path_1e-16_ohm_m2": 29.4, "lowest_plasma_frequency_eV": 2.48, "highest_plasma_frequency_eV": 2.87, "resistivity_times_mean_free_path_along_best_axis_1e-16_ohm_m2": 25.1, "resistivity_times_mean_free_path_along_worst_axis_1e-16_ohm_m2": 33.3}, "ground_state": {"method": "r²SCAN", "program": "dft", "energy_above_hull_meV_per_atom": 56, "magnetic_order": "none"}, "notes_on_the_results": {"notes": ["The plasma frequency is 2.87 eV along a, 2.53 along b and 2.48 along c, with a root mean square of 2.63. On their own k-mesh, these sums have 0.41 states per eV and atom at the Fermi level.", "The resistivity times λ is 25.1 × 10⁻¹⁶ Ω m² along a, 31.0 along b and 33.3 along c, with a harmonic mean of 29.4."]}, "run_times": {"this_property": ["r²SCAN single point with band energies, 7 runs (12 atoms, 160 k-points): from 13 s (bands at 65 k-points) to 50 s (bands at 903 k-points) on 16 vCPUs (AMD EPYC), summing to 3.5 min.", "BoltzTraP2, band interpolation and Boltzmann transport, 4 runs (12 atoms, 6 bands): from 3 s (65 irreducible k-points) to 8 s (903 irreducible k-points) on 4 vCPUs (AMD EPYC), summing to 17 s.", "Together these used 56 vCPU-minutes."]}}